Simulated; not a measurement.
{"formula": "Ba4Pd3ThO12", "space_group": "R-3m", "property": "spin–orbit splittings at the band edges", "method": {"name": "r²SCAN with spin–orbit coupling", "program": "dft", "known_error": "In our tests on 11 semiconductors with no atom heavier than tellurium, r²SCAN's split-off energies were typically 5% under the measured ones (in Carrier and Wei, arXiv:cond-mat/0403409), while its gaps are usually too narrow, and its spin splittings have had only one test against measurement (Sakano et al., arXiv:1205.3005)."}, "notes": ["The bands, and so the gap, were made self-consistent with spin–orbit coupling, with no atom moved.", "The crystal has an inversion, which with time reversal keeps every level twofold, so no band's spins are split.", "Coordinates of k are in the reciprocal axes of the conventional cell.", "The remaining notes are on the crystal's structure and ground state.", "In our tests on compounds of Rh, Ir, Pd, Pt or Au with oxygen or a halogen, the gap in r²SCAN was typically 30 to 50% narrower than HSE06's, which may itself be too wide."], "structure": {"cell": {"a": 5.87, "c": 30.585}, "sites": [["Ba", "6c", 0, 0, 0.2217], ["Ba", "6c", 0, 0, 0.3705], ["Pd", "3a", 0, 0, 0], ["Pd", "6c", 0, 0, 0.0861], ["Th", "3b", 0, 0, 0.5], ["O", "18h", 0.1525, 0.8475, 0.9579], ["O", "18h", 0.1592, 0.8408, 0.1221]], "relaxed_in": "r²SCAN", "starting_structure": "a guess, made by putting other elements into another crystal's structure, and relaxing or resizing it with learned potentials"}, "values": {"r²SCAN_gap_without_the_coupling_eV": 2.19, "r²SCAN_gap_with_the_coupling_eV": 2.16, "valence_top_at": "zone-boundary point k = (0, 0.5, 1)", "conduction_bottom_at": "Γ", "valence_spin_splitting_meV": 0, "valence_spin_splitting_coefficient_α_eV_Å": 0, "conduction_spin_splitting_meV": 0, "conduction_spin_splitting_coefficient_α_eV_Å": 0}, "ground_state": {"method": "r²SCAN", "program": "dft", "energy_above_hull_meV_per_atom": 4, "magnetic_order": "none"}, "notes_on_the_results": {"notes": ["Without the coupling, neither edge is a threefold level that lies clear of the other bands, so no split-off energy is given."]}, "run_times": {"this_property": ["r²SCAN+SOC single point with band energies (20 atoms, 32 k-points, with a search for the band edges over many further k-points): 26 s on 16 vCPUs (Intel Xeon)."]}}